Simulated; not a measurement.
{"film": "amorphous InGaZnO₄ (cooled at 3 K/ps)", "defect": "an oxygen vacancy", "method": "Plane-wave PAW DFT in VASP 6.6.1, with the potentials In_d, Ga_d_GW, Zn, O and H, at 450 eV, in a periodic amorphous cell of about 72 metal atoms, made self-consistent at the one k-point (¼, ¼, ¼). Each run begins with a rough one in PBEsol, which in a charged cell gives a BRMIX warning, as it starts from neutral atoms. Every run is a single point at a structure that r²SCAN relaxed in our DFT code, in a cell that a learned potential had quenched. A defect's structure is a minimum from a search about one site. It needn't be the lowest there, nor its charge the stable one. The cell has one defect for about 100 O, and a uniform background cancels any charge. Its O are matched to the perfect film's by the least movement, which also names any vacant site, and a distance from the defect is from the nearest of that site and its H. r²SCAN and LAK are meta-GGAs, and HSE06 is a screened hybrid. A quadrupole coupling, as NMR sees it, is C_Q = eQV_zz/h, where V_zz is the largest principal value in size of the electric field gradient at the nucleus, with the atoms at rest and no spin. η is that tensor's asymmetry, from 0 to 1, and near 1 the sign of C_Q means little. Q is 2.85783 for ²H, −25.58 for ¹⁷O, 772 for ¹¹⁵In, 107 for ⁷¹Ga and 122 for ⁶⁷Zn, in mb (Pyykkö, Mol. Phys. 116, 1328, 2018), the last good to 8%. The cores are frozen, so their polarisation is left out. The atoms described are any H, any hydroxyl's O, the nearest metal to any H on metal and, where electrons are trapped, the nearby metal or pair of metals whose spheres gain most s electrons in r²SCAN. Beside an H, those must also match the metals that hold the electrons in our DFT code. If that leaves no O or no metal, the most changed one is added, which is that within 4 Å whose 1s level the defect moves most, up or down. In, Ga and Zn count as bonded to O within 2.65, 2.35 and 2.5 Å, and to H within 2.45, 2.2 and 2.25, and H to O within 1.3.", "film's_making": "The film is modelled by 8 cubic, periodic and stoichiometric cells of 168 atoms, with no surface and no hydrogen of their own. A learned potential cooled each from a melt, at 3 K/ps from 1,900 to 700 K, at no pressure. r²SCAN relaxed the cells to zero pressure, though a cube keeps a shear stress of about 1 GPa, and aged them: it put a vacancy (neutral, and +2) or a proton at each O, or a hydride beside each metal atom, relaxed, undid that and relaxed again, and kept any form that was over 0.04 eV lower with no O–O or metal–metal bond. A wider search can still find lower ones. A sputtered or ALD film isn't made so, and its structure may differ.", "known_errors": "Against PySCF's r²SCAN with all electrons in 11 small molecules, the gradients at In, Ga and Zn were on average 10 to 12% too small with the usual potentials, and 2 to 4% with semicore ones, which free the next s and p shells. With either they were about 4% too small at O, and 3% too large at H. In four cells of amorphous InGaZnO₄, semicore potentials raised In's by 10%, Ga's by 9% and Zn's by 4%. No value here is corrected for that. In five defects' cells with the usual potentials, a cutoff of 600 eV or four k-points moved an element's in r²SCAN by under 1% on average. No larger cell was tried, and no second code has repeated a film.", "lab_check": "Against seven measured couplings of Zn, Ga and O in crystalline oxides and hydroxides, r²SCAN's median miss was 20%, which misses our bar of 15%, LAK's 20% and HSE06's 18%. r²SCAN's were 20 to 26% too small at three Ga, 43% at the one Zn, and up to 17% too large at three O. With semicore potentials, which we tried afterwards, its median miss was 18%. We found none at In or H, or in a film.", "series": "Quadrupole couplings: oxygen vacancies in amorphous InGaZnO₄ (cooled at 3 K/ps)", "cell": {"name": "cell 4, site 108", "atoms_with_no_defect": "In24 Ga24 Zn24 O96", "side_Å": 12.76, "film's_density_g/cm³": 5.88}, "charge": "+2", "metals_about_the_vacant_site_in_the_perfect_film": "In2Ga", "atoms_within_4_Å_of_the_defect_or_described_below,_by_their_numbers_in_this_cell,_xyz_in_Å": "the vacant site: 0.00 0.00 0.00; O 143: 0.05 -0.12 -2.21; In 15: 0.56 2.40 0.30; In 14: 1.69 -1.71 0.91; O 74: -0.27 -2.38 0.93; Ga 37: -1.71 -0.12 -1.95; O 113: 2.24 1.33 -0.43; O 99: 1.69 -0.14 2.19; O 136: -2.69 0.52 -0.58; O 101: -1.27 2.42 1.24; O 78: 2.09 -1.91 -1.14; Ga 38: -2.68 1.24 1.10; Zn 65: -1.74 -1.77 1.98; O 145: -0.32 2.73 -1.67; Zn 52: 2.91 -0.23 -1.57; O 85: -2.14 -1.96 -1.80; Zn 70: -0.94 -3.23 -0.66; Zn 50: 0.90 -1.88 -2.73; In 17: 1.06 1.71 -2.83; Zn 55: 0.57 0.06 3.70; O 154: -3.16 -0.37 2.01; O 82: 2.16 2.67 1.99; In 8: 3.46 0.98 1.75", "nuclei": [{"nucleus": "¹⁷O of atom 143", "is": "the most changed O within 4 Å", "neighbours_(and_how_many_O_each_metal_has)": "Ga at 1.78 Å (4 O), Zn at 2.02 Å (4 O), In at 2.18 Å (5 O)", "from_the_defect_Å": 2.22, "in_the_perfect_film": "Ga at 1.85 Å (4 O), Zn at 2.03 Å (4 O), Zn at 2.07 Å (4 O), Zn at 2.09 Å (4 O)", "moved_from_there_Å": 1.35, "in_the_perfect_film_in_r²SCAN": {"C_Q_MHz": -3.12, "η": 0.45}, "C_Q_MHz": {"r²SCAN": 4.4, "LAK": 4.03, "HSE06": 4.65}, "η": {"r²SCAN": 0.6, "LAK": 0.64, "HSE06": 0.59}}, {"nucleus": "¹¹⁵In of atom 17", "is": "the most changed metal within 4 Å", "neighbours": "O at 2.08, 2.08, 2.18, 2.18 and 2.25 Å; nearest metal Zn at 2.96 Å", "from_the_defect_Å": 3.48, "in_the_perfect_film": "O at 2.07, 2.11, 2.11, 2.18 and 2.34 Å; nearest metal Zn at 2.95 Å", "moved_from_there_Å": 0.73, "in_the_perfect_film_in_r²SCAN": {"C_Q_MHz": 245, "η": 0.76}, "C_Q_MHz": {"r²SCAN": -308, "LAK": -307, "HSE06": -324}, "η": {"r²SCAN": 0.87, "LAK": 0.86, "HSE06": 0.85}}], "other_atoms_within_4_Å": {"columns": "the atom (and its neighbours), its distance from the defect in Å, C_Q in MHz in the perfect film in r²SCAN, the same here in r²SCAN, LAK and HSE06, and η here in r²SCAN", "rows": ["In 15 (5 O, was 6 O) 2.48 -255 -254 -252 -273 0.40", "In 14 (5 O) 2.57 -193 262 259 279 0.97", "O 74 (InZn2, was In2Zn2) 2.57 1.85 4.10 3.73 4.30 0.52", "Ga 37 (4 O) 2.60 14.5 -28.8 -28.9 -30.1 0.33", "O 113 (In3Zn) 2.64 -2.32 -3.99 -3.78 -4.14 0.33", "O 99 (In2Zn) 2.77 5.44 5.04 4.55 5.33 0.48", "O 136 (Ga2Zn) 2.80 4.93 5.32 4.98 5.49 0.87", "O 101 (InGaZn) 3.00 5.45 6.17 5.89 6.31 0.43", "O 78 (InZn3) 3.05 3.22 3.58 3.39 3.72 0.16", "Ga 38 (4 O) 3.15 13.4 14.1 14.0 14.7 0.60", "Zn 65 (4 O) 3.18 24.9 -19.0 -19.2 -20.0 0.63", "O 145 (In2Ga) 3.22 5.46 4.89 4.57 5.09 0.59", "Zn 52 (4 O) 3.31 17.6 -22.3 -22.6 -23.4 0.38", "O 85 (GaZn3) 3.42 1.84 -2.34 -2.26 -2.40 0.81", "Zn 70 (4 O) 3.43 16.6 20.9 21.3 21.4 0.92", "Zn 50 (4 O) 3.44 -25.1 20.3 20.7 20.4 0.76", "Zn 55 (4 O) 3.75 19.9 18.3 18.6 18.6 0.68", "O 154 (Ga2Zn2) 3.76 3.12 3.57 3.47 3.65 0.45", "O 82 (In2Ga2) 3.97 -2.10 -1.95 -1.89 -1.97 0.79", "In 8 (6 O) 4.00 246 250 249 261 0.37"]}, "run_times": ["r²SCAN ground state, with core levels and field gradients, in VASP, 2 runs (167 to 168 atoms): 926 to 1,107 s each on 16 vCPUs (AMD EPYC).", "LAK ground state, with core levels and field gradients, in VASP (167 atoms): 720 s on 16 vCPUs (AMD EPYC).", "HSE06 ground state, with core levels and field gradients, in VASP (167 atoms): 3,059 s on 16 vCPUs (AMD EPYC)."]}